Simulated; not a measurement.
{"formula": "Ba3Si4P6", "space_group": "P2_1/m", "property": "self-trapping of a carrier as a small polaron", "of": {"carrier": "hole"}, "method": {"name": "r²SCAN supercell at one k-point, searched from several distortions in PBEsol, with the carrier's self-interaction avoided by taking its energy from an orbital of the distorted, neutral cell and its forces from a run with a twentieth of it, and corrected for the cell's size", "program": "VASP 6.6.1, with our DFT code for the permittivities, and pydefect 0.10.1 for the correction", "known_error": "In 34 cases in oxides and halides, of which only three were free holes, it agreed with measurement on whether a carrier traps itself."}, "notes": ["A starting distortion around a single atom was calculated for P, and for no other element.", "Only a few of the crystal's bonds and sites were distorted, so a trap elsewhere isn't ruled out."], "structure": {"cell": {"a": 7.548, "b": 7.334, "c": 11.597, "beta": 99.36}, "sites": [["Ba", "2e", 0.0016, 0.25, 0.0062], ["Ba", "2e", 0.4124, 0.25, 0.6481], ["Ba", "2e", 0.9083, 0.25, 0.6371], ["Si", "2e", 0.3228, 0.25, 0.2974], ["Si", "2e", 0.8261, 0.25, 0.2974], ["Si", "4f", 0.4773, 0.5785, 0.9097], ["P", "2e", 0.1036, 0.25, 0.413], ["P", "2e", 0.6031, 0.25, 0.4133], ["P", "4f", 0.2024, 0.5022, 0.8178], ["P", "4f", 0.2936, 0.0023, 0.1822]], "relaxed_in": "r²SCAN", "starting_structure": "a measured one from the Crystallography Open Database"}, "values": {"trapping_energy_eV": 0.0}, "ground_state": {"method": "r²SCAN", "program": "our DFT code", "energy_above_hull_meV_per_atom": 0, "magnetic_order": "none"}, "notes_on_the_results": {"notes": ["The supercell has 52 atoms, and its images lie 10.5 Å apart. In that cell, at one mean-value k-point, away from Γ, VASP relaxed five starting distortions with PBEsol, and then with r²SCAN the lowest that stayed localised and the likeliest that didn't. In r²SCAN, at that k-point, the undistorted cell's highest filled orbital is 81% on P, 11% on Ba and 8% on Si, counting only what lies within spheres about the atoms.", "No self-trapped hole was found. Held on a pair of P that were 4.62 Å apart, it costs 0.22 eV more than a free hole at the valence-band top, and is on the verge of spreading out. So the trapping energy is given as 0. A large polaron, wider than the cell, isn't ruled out.", "The remaining notes are on the crystal's structure and ground state.", "At its size, the gap in r²SCAN is typically 20 to 40% too narrow, by our tests, and can be under half the real one."]}, "run_times": {"this_property": ["Our DFT code, r²SCAN single point (26 atoms, 18 k-points): 10 s on 4 vCPUs (Intel Xeon 6975P-C).", "Our DFT code, r²SCAN DFPT Γ-point phonons, permittivity and Born charges with their ground state (26 atoms, 60 k-points, further k-points of its own for the field's response): 5.7 min on 16 vCPUs (AMD EPYC).", "Our DFT code, r²SCAN DFPT Γ-point phonons with their ground state (26 atoms, 224 k-points): 13 s on one H100 GPU.", "pydefect, finite-size charge corrections, 5 runs: 3 s each on 4 vCPUs (AMD EPYC), summing to 15 s."]}}